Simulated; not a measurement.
{"formula": "Cs4RbU3O12", "space_group": "Im-3m", "property": "magnetic ground state among collinear orders", "method": {"name": "r²SCAN", "program": "dft", "known_error": "On oxides and halides that come out as metals without a U in our tests, it told rightly whether a magnet has a net moment or is an antiferromagnet in 25 of 44, and gave moments to 32 of 38 that have no magnetic order. Its competing phases and elements may have used any of our builds. Put on one zero, their energies agreed within 0.13 meV per atom in nine of ten, but about one magnetic run in fifty ended in another state."}, "notes": ["The moments are spins alone, and a site's is that within a sphere whose radius is about 0.4 of its atom's shortest bond.", "A label such as O1 counts that element's sites, in the structure's order.", "The values with spin–orbit coupling rest on a further run, with no atom moved and the spins started along c. All the others leave it out.", "Without a U, r²SCAN can turn an insulating oxide or halide with moments into a metal.", "r²SCAN can give a metal moments that are too large, or that the real one lacks, and can choose the wrong order."], "caution": "Some of these results are doubtful; see the notes after them.", "values": {"magnetic_order": "ferromagnetic", "kind_of_order_is_decided_in_this_method": true, "net_moment_μB_per_formula_unit": 1.0, "magnetisation_T": 0.031, "site_moments_μB": {"O1": 0.13}, "spin_polarisation_at_fermi_level_percent": -98, "whole_band_gap_of_the_insulating_spin_eV": 2.34, "with_spin_orbit": {"net_spin_moment_μB_per_formula_unit": 0.0}, "without_it_on_the_same_k_points": {"net_spin_moment_μB_per_formula_unit": 1.0}, "list_of_orders": [{"order": "parallel spins", "energy_meV_per_magnetic_atom": 0}, {"order": "no moments", "energy_meV_per_magnetic_atom": 7.6}]}, "structure": {"cell": {"a": 9.061}, "sites": [["Cs", "8c", 0.25, 0.25, 0.25], ["Rb", "2a", 0, 0, 0], ["U", "6b", 0, 0.5, 0.5], ["O", "12d", 0.25, 0, 0.5], ["O", "12e", 0.2951, 0, 0]], "relaxed_in": "r²SCAN", "starting_structure": "a calculated one from the Alexandria database"}, "ground_state": {"method": "r²SCAN", "program": "dft", "energy_above_hull_meV_per_atom": 58}, "notes_on_the_results": {"notes": ["By their coarse meshes of k-points, the list's energies can be several meV off.", "The polarisation is averaged over about 0.1 eV, and is negative since it favours the minority spin.", "This is the lowest state found from seven collinear starts. The list's distances and energies, per magnetic atom, are from rougher runs with fewer k-points, on the structure relaxed from parallel spins. With the full k-points, and relaxed only where that promised a gain, the best other state lies 7.8 meV per magnetic atom higher. The atoms that count as magnetic here are half of the O.", "The ground state's Fermi level lies less than 0.1 eV below a gap of about 2.1 eV, with 1 hole between them for every 20 atoms. A functional without exact exchange, or a high symmetry, can spread out a carrier that the real crystal traps. It is a half-metal, with its gap in the majority spin.", "Its states at the Fermi level have no value with spin–orbit coupling, since the ground state and the further runs with it and without it don't all have the same net moment, which may or may not be the coupling's doing.", "The moments vanish in a run with spin–orbit coupling, so the magnetic order that is given may exist only without it."]}}